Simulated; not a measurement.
{"formula": "V3Co5", "space_group": "Cmmm", "property": "Bader charges", "method": {"name": "r²SCAN, with Bader's analysis of the density", "program": "our DFT code", "known_error": "In our tests on over 100 crystals, our DFT code's and VASP's mean charges of an element differed by 0.01 e in the median, and by about 0.3 e at most, in perchlorates, where our DFT code's match a calculation with all the electrons."}, "notes": ["Sites are numbered by element in the order of the structure's list, and are given only where an element's atoms differ by 0.05 e or more.", "A Bader charge is not an oxidation state: in a salt it's usually smaller, and in an alloy it also counts how the atoms share the space.", "Our own script averages the atoms' charges, and gives any maximum of the density on a bond between two like atoms of a non-metal or metalloid to those atoms.", "Electrons between the atoms, as in an electride, count as an atom's unless the density has a maximum there.", "The remaining notes are on the crystal's structure and ground state.", "r²SCAN puts the magnetic metals Cr, Fe and Co too low in energy beside many of their compounds, so one that has been made can seem unstable, most of all where that element is among its competing phases.", "r²SCAN can give a metal moments that are too large, or that the real one lacks, and can choose the wrong order."], "caution": "The crystal's structure or ground state is in some doubt; see the notes after the results.", "values": {"mean_charges_e": {"V": 1.03, "Co": -0.62}, "charges_of_unlike_sites_e": {"V1": 1.0, "V2": 1.05, "Co1": -0.28, "Co2": -0.55, "Co3": -0.86}, "mean_basin_volumes_Å3": {"V": 9.4, "Co": 12.7}}, "structure": {"cell": {"a": 6.183, "b": 7.501, "c": 3.955}, "sites": [["V", "2a", 0, 0, 0], ["V", "4j", 0, 0.2885, 0.5], ["Co", "2b", 0.5, 0, 0], ["Co", "4e", 0.25, 0.25, 0], ["Co", "4h", 0.2091, 0, 0.5]], "relaxed_in": "r²SCAN", "starting_structure": "a calculated one from the Alexandria database"}, "ground_state": {"method": "r²SCAN", "program": "our DFT code", "energy_above_hull_meV_per_atom": 70, "magnetic_order": "ferromagnetic"}, "notes_on_the_results": {"notes": ["The remaining notes are on the crystal's structure and ground state.", "Learned potentials relaxed some other structures of this formula and put them higher, and DFT didn't calculate them, so one may still be lower."]}, "run_times": {"this_property": ["Our DFT code, r²SCAN single point with Bader charges (8 atoms, 1,000 k-points, spin-polarised): 51 s on 16 vCPUs (AMD EPYC)."]}}